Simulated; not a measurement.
{"property": "formation energy and charge levels of a defect in a 2D semiconductor or insulator", "host": "monolayer MoS₂ (2H)", "formula": "MoS2", "defect": "the atoms of NH₃ on a site of S", "symbol": "NH₃_S", "series": ["Groups on a site of S, in monolayer MoS₂, with what is put in changing", "Monolayers with NH₃ on the site of an anion, with the host changing"], "method": "Plane-wave PAW DFT in our DFT code, on a free-standing monolayer that repeats only in its plane, with no symmetry and no vibrations. r²SCAN+rVV10 made 99 rough relaxations in a cell of 48 sites at one k-point, from different sites, remade bonds, random moves and net spins, and from the lowest neutral shapes among 120 relaxations in the learned potential PET-MAD and in another. r²SCAN+rVV10 relaxed the lowest few at each charge in the main cell of 108 sites at Γ, and HSE06, which has no dispersion here, relaxed the lowest few of those, and each charge's shape at the next. r²SCAN+rVV10 also tried HSE06's lowest. rev-vdW-DF2 relaxed only r²SCAN+rVV10's lowest, or failing that HSE06's. Each of these three functionals has its own lattice, which is held. Forces were brought under 0.025 eV/Å. The charges from −2 to +2 were tried. The screened hybrid is a single point on HSE06's structure. It is r²SCAN with a share of exact exchange that follows the sheet's calculated screening, from 6% at short range to 100% at long range. Spin–orbit coupling is only in the values that name it, which are single points with any moment along the normal. Each listed charge's lowest state in the main cell was tested by our DFT code's search for lower electronic states. A charged cell is corrected to a lone defect by our own form of the dielectric-slab correction (after Komsa and others, Phys. Rev. X 4, 031044), with r²SCAN+rVV10's static polarisabilities and the far atoms' potentials.", "lab_check_and_known_error": "This kind missed its lab check for levels, sites and ionisation energies, and passed it for the type of doping. The levels were measured by tunnelling in Mo and W dichalcogenides on substrates, while these sheets are free, and are themselves uncertain by 0.1 to 0.35 eV. With spin–orbit shifts added, HSE06's one-electron levels missed 21 measured depths by 0.30 eV on average (14% of the gap, against a mark of 10%), mostly by being shallower, and ordered 87% of clearly different pairs rightly. Its charge transition levels missed 12 by 0.29 eV (15%), the screened hybrid's by 0.27 (14%), and both ordered only 55% rightly. HSE06 had the measured type of doping in 24 of 26 cases, and the site, shape or spin in 10 of 14, some of them measured on thicker crystals, and two hosts' ionisation energies missed by 3% on average. Before doubtful measurements were set aside those were 25 of 29, 10 of 15 and, for three hosts, 6%. No formation energy was checked against a measurement. In r²SCAN+rVV10, and mostly in Mo and W dichalcogenides, a cell about twice as large moved formation energies and levels by 0.02 eV on average (under 1% of the mean energy or gap), though a shallow carrier's can move by 0.2. In that functional VASP repeated 49 formation energies to 0.02 eV on average (0.7% of their mean size), and 99 levels to under 0.01 eV (0.3% of the gap). In 59 cases from across this kind, a search with three times the starts found an HSE06 state that was over 0.1 eV lower (4% of a typical gap) at 10 of 195 charges, by up to 0.85 eV, though at none in a Mo or W dichalcogenide.", "definitions": "A defect counts as named while its guests stay near their sites and no other atom leaves its own by most of a bond. Other defects of the same atoms, such as swaps, weren't searched in full. Charge transition levels are thermodynamic, between the lowest shapes and spins found at each charge, and include the weakly screened energy of charging a sheet in vacuum. Of the band gaps, only the screened hybrid's and G₀W₀'s have that energy too, so a level just beyond another method's edge (a negative depth) can be inside a free sheet's gap. The screened hybrid's depths can be a few tenths of an eV too large, as its gap is mostly wider than G₀W₀'s and lacks spin–orbit coupling. A substrate or a dielectric would narrow the gap, and make donors and acceptors shallower. A carrier spreads over the cell if its mean weight on the outer half of the atoms is over 60% of that on all. A charge that is only such a carrier isn't counted, and a method that doesn't hold a charge has no value for its levels. A defect that is positive at mid-gap acts as a donor, and one that is negative as an acceptor, while a neutral one may still be a deep trap. There two charges are given where a level lies within 0.1 eV, and a neutral defect's spread carrier counts as given up. The screening length is 2π times the in-plane polarisability. One-electron levels are Kohn–Sham eigenvalues above that method's valence band, aligned by the far atoms with no charge correction. They're among the ten bands on either side of the last filled one, less those that spread over the cell. Without spin or spin–orbit coupling each holds two electrons. HSE06's solid reservoirs have r²SCAN+rVV10's cells, which are scaled to its own minimum unless they hold layers, chains or molecules. In a limit that is rich in one of the host's elements, the monolayer sets the other's, and no further compound is considered. A method in which the monolayer is unstable against its elements has no such limits. Heights count from the bent sheet, and nearest atoms are in Å from the defect's middle, with z along the normal. Moments are Hirshfeld's. A small v is a vacancy.", "notes": ["In HSE06 and r²SCAN+rVV10 neutral NH₃_S is metastable, since the same atoms are lower as another defect, which is described at the end. No barrier between them was calculated, and no other neutral value is of that form.", "NH₃_S(0) has opposed moments in HSE06, which favours them, so it may be a broken-symmetry stand-in for the true spin state. Its largest moment is 0.6 μB there, and 0.0 in r²SCAN+rVV10, where a search found a state only 13 meV lower, probably with moments.", "In HSE06 the level to the charge -2 lies well inside the conduction band, and isn't listed."], "host_values": {"lattice_constants_Å": {"HSE06": [3.15], "r²SCAN+rVV10": [3.172], "rev-vdW-DF2": [3.17]}, "bonds_in_HSE06_Å": {"Mo–S": [2.39]}, "band_gap_eV": {"HSE06": 2.22, "screened hybrid": 2.75, "r²SCAN+rVV10": 1.77, "rev-vdW-DF2": 1.73, "r²SCAN+rVV10 with spin–orbit coupling": 1.73, "G₀W₀ from r²SCAN, on HSE06's structure": 2.49}, "valence_band_from_the_vacuum_eV": {"HSE06": -6.38, "screened hybrid": -6.66, "r²SCAN+rVV10": -6.16, "rev-vdW-DF2": -6.16, "r²SCAN+rVV10 with spin–orbit coupling": -6.12}, "static_screening_length_in_r²SCAN+rVV10_Å": 42.2, "formation_energy_eV_per_formula_unit": {"HSE06": -2.92, "r²SCAN+rVV10": -2.78, "rev-vdW-DF2": -2.68}}, "formation_energy_when_neutral_eV": {"caution": "Some of these results are doubtful; see the notes after them.", "from N₂ gas, H₂ gas and α-S": {"HSE06": 1.82, "r²SCAN+rVV10": 1.71, "rev-vdW-DF2": 1.79}, "on the two limits": "They are lower bounds, since a guest's own compounds with the host's elements may form first, which can raise them by several eV.", "Mo-rich, with N from N₂ gas and H from H₂ gas": {"HSE06": 0.36, "r²SCAN+rVV10": 0.32, "rev-vdW-DF2": 0.45}, "S-rich, with N from N₂ gas and H from H₂ gas": {"HSE06": 1.82, "r²SCAN+rVV10": 1.71, "rev-vdW-DF2": 1.79}, "notes_on_the_results": {"caution": ["At the charge 0 the same atoms were 1.6 eV lower as another defect, in HSE06, which isn't counted."]}}, "charge_with_the_Fermi_level_at_mid_gap": {"HSE06": "0", "screened hybrid": "0", "r²SCAN+rVV10": "0", "rev-vdW-DF2": "0"}, "charges_stable_within_the_gap": {"HSE06": [1, 0, -1], "screened hybrid": [1, 0, -1]}, "charge_transition_levels": [{"transition": "(+2/+1)", "from_the_vacuum_eV": {"HSE06": -6.83, "screened hybrid": -6.8, "r²SCAN+rVV10": -6.81, "rev-vdW-DF2": -6.88, "r²SCAN+rVV10 with spin–orbit coupling": -6.81}, "above_the_valence_band_eV": {"HSE06": -0.46, "screened hybrid": -0.14, "r²SCAN+rVV10": -0.65, "rev-vdW-DF2": -0.72, "r²SCAN+rVV10 with spin–orbit coupling": -0.69}, "below_the_conduction_band_eV": {"HSE06": 2.68, "screened hybrid": 2.89, "r²SCAN+rVV10": 2.42, "rev-vdW-DF2": 2.45, "r²SCAN+rVV10 with spin–orbit coupling": 2.42}}, {"transition": "(+1/0)", "caution": "Some of these results are doubtful; see the notes after them.", "from_the_vacuum_eV": {"HSE06": -5.97, "screened hybrid": -5.92, "r²SCAN+rVV10": -5.88, "rev-vdW-DF2": -6.02, "r²SCAN+rVV10 with spin–orbit coupling": -5.88}, "above_the_valence_band_eV": {"HSE06": 0.4, "screened hybrid": 0.73, "r²SCAN+rVV10": 0.28, "rev-vdW-DF2": 0.14, "r²SCAN+rVV10 with spin–orbit coupling": 0.24}, "below_the_conduction_band_eV": {"HSE06": 1.82, "screened hybrid": 2.02, "r²SCAN+rVV10": 1.49, "rev-vdW-DF2": 1.58, "r²SCAN+rVV10 with spin–orbit coupling": 1.49}, "notes_on_the_results": {"caution": ["At the charge 0 the same atoms were 1.6 eV lower as another defect, in HSE06, which isn't counted."]}}, {"transition": "(0/-1)", "caution": "Some of these results are doubtful; see the notes after them.", "from_the_vacuum_eV": {"HSE06": -4.44, "screened hybrid": -4.47, "r²SCAN+rVV10": -4.52, "rev-vdW-DF2": -4.49, "r²SCAN+rVV10 with spin–orbit coupling": -4.52}, "above_the_valence_band_eV": {"HSE06": 1.93, "screened hybrid": 2.19, "r²SCAN+rVV10": 1.64, "rev-vdW-DF2": 1.67, "r²SCAN+rVV10 with spin–orbit coupling": 1.6}, "below_the_conduction_band_eV": {"HSE06": 0.29, "screened hybrid": 0.56, "r²SCAN+rVV10": 0.13, "rev-vdW-DF2": 0.06, "r²SCAN+rVV10 with spin–orbit coupling": 0.13}, "notes_on_the_results": {"caution": ["At the charge 0 the same atoms were 1.6 eV lower as another defect, in HSE06, which isn't counted."]}}], "agreement_of_the_methods": "HSE06, r²SCAN+rVV10 and rev-vdW-DF2 agree on the sign of the formation energy from the elements, and span 0.11 eV, or 6% of the largest. HSE06, screened hybrid, r²SCAN+rVV10 and rev-vdW-DF2 agree on its charge at mid-gap. From the vacuum, the 4 functionals' (+2/+1) levels span 0.08 eV, or 4% of HSE06's gap. From the vacuum, the 4 functionals' (+1/0) levels span 0.14 eV, or 6% of HSE06's gap. From the vacuum, the 4 functionals' (0/-1) levels span 0.08 eV, or 4% of HSE06's gap.", "states": [{"charge": 2, "method": "HSE06", "net_spin_μB": 0, "structure": "One N lies 0.43 Å outwards from a site of S, with 3 H at 1.02 Å and 3 Mo at 2.69 Å. One H lies 0.83 Å outwards and 0.94 Å sideways from a site of S, with 1 N at 1.02 Å. One H lies 0.83 Å outwards and 0.94 Å sideways from a site of S, with 1 N at 1.02 Å. One H lies 0.83 Å outwards and 0.94 Å sideways from a site of S, with 1 N at 1.02 Å.", "Bader_charges_e": ["N -1.24", "H +0.45", "H +0.45", "H +0.45"], "one_electron_levels_in_the_gap_eV": {"HSE06": ["1.43 (×3): empty, 64% on Mo, 28% on S, 5% on H"], "r²SCAN+rVV10 with spin–orbit coupling": ["0.84 (×4): empty", "0.91 (×2): empty"]}, "charge_correction_eV": 3.16, "nearest_atoms": ["N 0.00 0.00 2.01", "H 0.42 0.84 2.41", "H -0.94 -0.06 2.41", "H 0.52 -0.78 2.41", "Mo -1.59 0.92 0.04", "Mo 0.00 -1.84 0.04", "Mo 1.59 0.92 0.04", "S -3.17 0.00 1.57", "S 1.59 -2.75 1.57", "S 1.59 2.75 1.57", "S -1.58 2.73 1.57", "S -1.57 -2.74 1.57", "S 3.16 0.01 1.57", "S 0.00 0.00 -1.44", "Mo -3.12 -1.80 0.02", "Mo 3.12 -1.80 0.02", "Mo 0.00 3.60 0.02"], "next_states_found": [{"higher_by_eV": {"HSE06": 0.02}, "net_spin_μB": 0, "structure": "One N lies 0.38 Å outwards from a site of S, with 3 H at 1.02 Å and 3 Mo at 2.66 Å. One H lies 0.80 Å outwards and 0.94 Å sideways from a site of S, with 1 N at 1.02 Å. One H lies 0.79 Å outwards and 0.94 Å sideways from a site of S, with 1 N at 1.02 Å. One H lies 0.80 Å outwards and 0.94 Å sideways from a site of S, with 1 N at 1.02 Å."}, {"higher_by_eV": {"HSE06": 0.04}, "net_spin_μB": 0, "structure": "One N lies 0.22 Å inwards and 0.14 Å sideways from a site of S, with 2 H at 1.02 and 1.04 Å and 3 Mo at 2.20 (×2) and 2.39 Å. One H lies 0.29 Å outwards and 0.77 Å sideways from a site of S, with 1 N at 1.04 Å and 1 Mo at 2.15 Å. One H lies 0.10 Å from the sheet's middle plane, in a hollow, with 3 Mo at 1.84 Å. One H lies 0.60 Å outwards and 0.74 Å sideways from a site of S, with 1 N at 1.02 Å."}]}, {"charge": 1, "method": "HSE06", "net_spin_μB": 1, "structure": "One N lies 0.66 Å outwards and 0.56 Å sideways from a site of S, with 3 H at 1.02 Å and 1 Mo at 2.39 Å. From it, that site's other neighbours are 2 Mo at 3.16 and 3.18 Å. One H lies 1.37 Å outwards and 1.28 Å sideways from a site of S, with 1 N at 1.02 Å. One H lies 0.84 Å outwards and 0.80 Å sideways from a site of S, with 1 N at 1.02 Å. One H lies 0.85 Å outwards and 0.83 Å sideways from a site of S, with 1 N at 1.02 Å.", "largest_moments_μB": ["Mo 0.39", "Mo 0.34"], "Bader_charges_e": ["N -1.14", "H +0.42", "H +0.41", "H +0.41"], "one_electron_levels_in_the_gap_eV": {"HSE06": ["0.11: up, filled, 62% on Mo, 32% on S", "1.25: up, empty, 68% on Mo, 27% on S", "1.20: down, empty, 63% on Mo, 27% on S, 7% on H", "1.86: down, empty, 68% on Mo, 28% on S"], "r²SCAN+rVV10 with spin–orbit coupling": ["0.09: filled", "0.72: empty", "0.81: empty", "1.26: empty", "1.64: empty", "1.72: empty"]}, "charge_correction_eV": 0.83, "nearest_atoms": ["N 0.10 0.06 2.25", "H 0.71 0.43 2.97", "H -0.82 0.46 2.42", "H 0.01 -0.94 2.43", "Mo 1.17 0.68 0.21", "Mo -0.43 -2.06 -0.04", "Mo -2.01 0.67 -0.05", "S 1.15 -2.94 1.55", "S -1.98 2.47 1.55", "S 1.21 2.59 1.63", "S 2.84 -0.24 1.63", "S -3.52 -0.24 1.53", "S -1.97 -2.92 1.53", "S -0.35 -0.20 -1.44"], "next_states_found": [{"higher_by_eV": {"HSE06": 0.0}, "net_spin_μB": 1, "structure": "One N lies 0.55 Å outwards and 0.41 Å sideways from a site of S, with 3 H at 1.02 Å and 1 Mo at 2.41 Å. From it, that site's other neighbours are 2 Mo at 2.91 and 3.13 Å. One H lies 0.68 Å outwards and 0.69 Å sideways from a site of S, with 1 N at 1.02 Å. One H lies 0.87 Å outwards and 0.96 Å sideways from a site of S, with 1 N at 1.02 Å. One H lies 1.22 Å outwards and 1.13 Å sideways from a site of S, with 1 N at 1.02 Å."}, {"higher_by_eV": {"HSE06": 0.11}, "net_spin_μB": 1, "structure": "One N lies 0.08 Å inwards and 0.39 Å sideways from a site of S, with 2 H at 1.02 Å and 2 Mo at 2.17 Å. From it, that site's other neighbours are 1 Mo at 2.86 Å. One H lies 0.73 Å outwards and 1.00 Å sideways from a site of S, with 1 N at 1.02 Å. One H lies 0.16 Å from the sheet's middle plane, in a hollow, with 3 Mo at 1.82 and 1.90 (×2) Å. One H lies 0.32 Å outwards and 0.54 Å sideways from a site of S, with 1 N at 1.02 Å."}]}, {"charge": 0, "method": "HSE06", "net_spin_μB": 0, "structure": "One N lies 0.67 Å outwards and 0.59 Å sideways from a site of S, with 3 H at 1.02 Å and 1 Mo at 2.37 Å. From it, that site's other neighbours are 2 Mo at 3.22 Å. One H lies 0.81 Å outwards and 0.83 Å sideways from a site of S, with 1 N at 1.02 Å. One H lies 0.80 Å outwards and 0.80 Å sideways from a site of S, with 1 N at 1.02 Å. One H lies 1.41 Å outwards and 1.27 Å sideways from a site of S, with 1 N at 1.02 Å.", "largest_moments_μB": ["Mo -0.64", "Mo 0.64"], "Bader_charges_e": ["N -1.13", "H +0.41", "H +0.41", "H +0.40"], "one_electron_levels_in_the_gap_eV": {"HSE06": ["0.33: up, filled, 62% on Mo, 31% on S, 5% on H", "2.02: up, empty, 67% on Mo, 28% on S", "0.33: down, filled, 62% on Mo, 31% on S, 5% on H", "2.02: down, empty, 67% on Mo, 28% on S"], "r²SCAN+rVV10 with spin–orbit coupling": ["0.48 (×2): filled", "1.37 (×2): empty"]}, "nearest_atoms": ["N 0.11 0.06 2.24", "H -0.80 0.49 2.37", "H -0.02 -0.94 2.36", "H 0.71 0.39 2.99", "Mo 1.15 0.66 0.21", "S -1.99 2.45 1.53", "S 1.13 -2.95 1.53", "Mo -0.44 -2.09 -0.09", "Mo -2.02 0.66 -0.09", "S 2.83 -0.26 1.62", "S 1.19 2.58 1.62", "S -1.98 -2.92 1.51", "S -3.52 -0.26 1.51", "S -0.35 -0.21 -1.48"], "next_states_found": [{"higher_by_eV": {"HSE06": 0.1}, "net_spin_μB": 2, "structure": "One N lies 0.58 Å outwards and 0.46 Å sideways from a site of S, with 3 H at 1.02 Å and 1 Mo at 2.37 Å. From it, that site's other neighbours are 2 Mo at 3.12 and 3.14 Å. One H lies 1.02 Å outwards and 1.07 Å sideways from a site of S, with 1 N at 1.02 Å. One H lies 0.56 Å outwards and 0.57 Å sideways from a site of S, with 1 N at 1.02 Å. One H lies 1.21 Å outwards and 1.10 Å sideways from a site of S, with 1 N at 1.02 Å."}]}, {"charge": -1, "method": "HSE06", "net_spin_μB": 1, "structure": "One N lies 0.75 Å outwards and 0.58 Å sideways from a site of S, with 3 H at 1.02 Å and 1 Mo at 2.38 Å. From it, that site's other neighbours are 2 Mo at 3.27 Å. One H lies 1.48 Å outwards and 1.27 Å sideways from a site of S, with 1 N at 1.02 Å. One H lies 0.86 Å outwards and 0.81 Å sideways from a site of S, with 1 N at 1.02 Å. One H lies 0.86 Å outwards and 0.82 Å sideways from a site of S, with 1 N at 1.02 Å.", "largest_moments_μB": ["Mo 0.53", "Mo 0.53", "Mo -0.11"], "Bader_charges_e": ["N -1.12", "H +0.38", "H +0.41", "H +0.41"], "one_electron_levels_in_the_gap_eV": {"HSE06": ["0.54: up, filled, 62% on Mo, 30% on S, 5% on H", "1.01: up, filled, 69% on Mo, 27% on S", "0.04: down, filled, 61% on Mo, 38% on S", "1.14: down, filled, 62% on Mo, 28% on S, 6% on H"], "r²SCAN+rVV10 with spin–orbit coupling": ["0.09: filled", "0.57: filled", "0.95: filled", "1.08: filled"]}, "charge_correction_eV": 0.7, "nearest_atoms": ["N 0.11 0.06 2.31", "H 0.70 0.41 3.06", "H -0.82 0.47 2.41", "H 0.00 -0.94 2.41", "Mo 1.08 0.63 0.21", "S 1.13 -2.94 1.51", "S -1.98 2.45 1.51", "Mo -0.40 -2.07 -0.13", "Mo -1.99 0.69 -0.13", "S 1.17 2.56 1.62", "S 2.81 -0.26 1.62", "S -3.48 -0.24 1.49", "S -1.95 -2.90 1.49", "S -0.35 -0.20 -1.53"]}], "lowest_neutral_shapes_of_the_search": [{"method": "r²SCAN+rVV10, roughly, in the small cell", "above_the_lowest_eV": 0.0, "net_spin_μB": 0, "structure": "One N lies 0.71 Å outwards and 0.62 Å sideways from a site of S, with 3 H at 1.02 Å and 1 Mo at 2.38 Å. From it, that site's other neighbours are 2 Mo at 3.25 Å. One H lies 1.44 Å outwards and 1.32 Å sideways from a site of S, with 1 N at 1.02 Å. One H lies 0.85 Å outwards and 0.84 Å sideways from a site of S, with 1 N at 1.02 Å. One H lies 0.83 Å outwards and 0.80 Å sideways from a site of S, with 1 N at 1.02 Å."}, {"method": "r²SCAN+rVV10, roughly, in the small cell", "above_the_lowest_eV": 0.1, "net_spin_μB": 2, "structure": "One N lies 0.57 Å outwards and 0.44 Å sideways from a site of S, with 3 H at 1.02 Å and 1 Mo at 2.39 Å. From it, that site's other neighbours are 2 Mo at 3.12 Å. One H lies 1.06 Å outwards and 1.07 Å sideways from a site of S, with 1 N at 1.02 Å. One H lies 0.53 Å outwards and 0.58 Å sideways from a site of S, with 1 N at 1.02 Å. One H lies 1.15 Å outwards and 1.09 Å sideways from a site of S, with 1 N at 1.02 Å."}, {"method": "r²SCAN+rVV10, roughly, in the small cell", "above_the_lowest_eV": 0.38, "net_spin_μB": 0, "structure": "One N lies 0.10 Å outwards and 0.61 Å sideways from a site of S, with 2 H at 1.02 Å and 2 Mo at 2.18 and 2.24 Å. From it, that site's other neighbours are 1 Mo at 3.18 Å. One H lies 0.85 Å outwards and 1.28 Å sideways from a site of S, with 1 N at 1.02 Å. One H lies 0.77 Å inwards and 1.09 Å sideways from a site of S, with 2 Mo at 1.68 and 1.96 Å. One H lies 0.54 Å outwards and 0.36 Å sideways from a site of S, with 1 N at 1.01 Å."}, {"method": "r²SCAN+rVV10, roughly, in the small cell", "above_the_lowest_eV": 0.88, "net_spin_μB": 0, "structure": "One N lies 0.09 Å inwards and 0.33 Å sideways from a site of S, with 2 H at 1.02 Å and 2 Mo at 2.17 Å. From it, that site's other neighbours are 1 Mo at 2.96 Å. One H lies 0.28 Å outwards and 0.62 Å sideways from a site of S, with 1 N at 1.01 Å. One H lies 0.72 Å outwards and 0.92 Å sideways from a site of S, with 1 N at 1.02 Å. One H lies 0.16 Å beyond the sheet's outer plane of atoms, leaning from its nearest atom, with 1 Mo at 1.63 Å."}], "the_same_neutral_atoms_as_another_defect": {"lower_by_eV": {"HSE06": 1.57, "r²SCAN+rVV10": 1.7}, "method": "HSE06", "net_spin_μB": 0, "structure": "One N lies 0.50 Å inwards from a site of S, with 1 H at 1.01 Å and 3 Mo at 2.07 Å. One H lies 0.51 Å outwards from a site of S, with 1 N at 1.01 Å. One H lies 2.83 Å beyond the sheet's outer plane of atoms, leaning from its nearest atom, with 1 H at 0.75 Å. One H lies 2.81 Å beyond the sheet's outer plane of atoms, leaning from its nearest atom, with 1 H at 0.75 Å. No covalent bond's length joins the H₂ to the sheet."}, "run_times": ["r²SCAN+rVV10 single point in our DFT code (48 atoms): 16 s on 4 vCPUs (AMD EPYC).", "r²SCAN+rVV10 rough relaxations of the search, up to eight in turn, in our DFT code, 21 runs (51 atoms): 63 to 5,843 s each on 4 vCPUs (AMD EPYC, Intel Xeon).", "relaxations with a learned potential, and not DFT (51 atoms): 14 s on one shared H100.", "relaxations with the learned potential PET-MAD, and not DFT (51 atoms): 201 s on 16 vCPUs (AMD EPYC).", "r²SCAN+rVV10 single point in our DFT code, 7 runs (108 to 111 atoms): 28 to 279 s each on 16 vCPUs (AMD EPYC, Intel Xeon).", "r²SCAN+rVV10 relaxation in our DFT code, 15 runs (111 atoms): 42 to 1,296 s each on 16 vCPUs (AMD EPYC, Intel Xeon).", "HSE06 single point in our DFT code (108 atoms): 13 s on one H200.", "HSE06 relaxation in our DFT code, 16 runs (111 atoms): 15 to 56 s each on one H100.", "r²SCAN+rVV10 search for a lower electronic state in our DFT code, 8 runs (111 atoms): 272 to 1,853 s each on 16 vCPUs (AMD EPYC, Intel Xeon).", "HSE06 search for a lower electronic state in our DFT code, 8 runs (111 atoms): 41 to 106 s each on one H100.", "screened hybrid single point in our DFT code (108 atoms): 24 s on one H200.", "screened hybrid single point with a search for a lower electronic state in our DFT code, 5 runs (111 atoms): 40 to 152 s each on one H100.", "rev-vdW-DF2 single point in our DFT code (108 atoms): 30 s on 16 vCPUs (AMD EPYC).", "rev-vdW-DF2 relaxation with a search for a lower electronic state in our DFT code, 5 runs (111 atoms): 70 to 481 s each on 16 vCPUs (AMD EPYC, Intel Xeon).", "r²SCAN+rVV10 spin–orbit single point in our DFT code (108 atoms): 11 s on one H200.", "r²SCAN+rVV10 spin–orbit single point with a search for a lower electronic state in our DFT code, 5 runs (111 atoms): 19 to 37 s each on one H100."]}